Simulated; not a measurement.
{"formula": "YSbO4", "space_group": "P-1", "property": "relaxed structure and formation energy", "method": {"name": "r²SCAN", "program": "dft", "known_error": "On oxides and halides in our tests, it missed measured formation enthalpies by 0.07 eV per atom and volumes by 1% on average. Its competing phases and elements may have used any of our builds. Put on one zero, their energies agreed within 0.13 meV per atom in nine of ten, but about one magnetic run in fifty ended in another state."}, "notes": ["A learned potential took the relaxation's first steps, and DFT finished it. No distortion of lower symmetry was looked for, except any that an order of spins or orbitals brings, so the crystal may be unstable against one.", "The values with spin–orbit coupling rest on a further run, with no atom moved. All the others leave it out.", "The hull is built from a list of measured and predicted phases of these elements, in the same method. Most of those were relaxed by a learned potential and then loosely by DFT, which in a few left the potential's cell as it was.", "In our tests the cohesive energies of 22 transition metals missed by 0.4 eV per atom on average, and a compound carries its elements' errors in proportion.", "A label such as Y1 counts that element's sites, in the structure's order.", "The formation energy is relative to hcp Y (ferromagnetic in r²SCAN, unlike the real metal; the moments lower that metal by about 40 meV per Y atom), rhombohedral Sb and O₂ molecules.", "The relaxed crystal is itself among the listed phases, one from the Materials Project.", "The gap in r²SCAN is typically 20 to 30% too narrow, by our tests."], "caution": "Some of these results are doubtful; see the notes after them.", "structure": {"cell": {"a": 5.35, "b": 7.482, "c": 7.589, "alpha": 81.04, "beta": 88.25, "gamma": 89.72}, "sites": [["Y", "2i", 0.2149, 0.3926, 0.3435], ["Y", "2i", 0.2655, 0.8885, 0.3651], ["Sb", "2i", 0.2379, 0.3047, 0.8364], ["Sb", "2i", 0.2749, 0.8072, 0.8364], ["O", "2i", 0.0078, 0.8807, 0.6703], ["O", "2i", 0.0382, 0.3261, 0.6152], ["O", "2i", 0.0876, 0.8082, 0.0641], ["O", "2i", 0.1304, 0.5605, 0.8316], ["O", "2i", 0.3862, 0.0596, 0.8284], ["O", "2i", 0.4028, 0.3044, 0.0668], ["O", "2i", 0.4722, 0.6225, 0.3153], ["O", "2i", 0.4901, 0.8241, 0.613]], "relaxed_in": "r²SCAN", "before_relaxation": {"source": "a calculated one from the Materials Project", "space_group": "P-1", "cell": {"a": 5.352, "b": 7.478, "c": 7.586, "alpha": 81.05, "beta": 88.1, "gamma": 89.7}, "sites": [["Y", "2i", 0.214, 0.3927, 0.3427], ["Y", "2i", 0.2645, 0.8885, 0.3659], ["Sb", "2i", 0.2385, 0.3046, 0.8363], ["Sb", "2i", 0.2757, 0.8072, 0.8364], ["O", "2i", 0.0094, 0.8808, 0.6696], ["O", "2i", 0.0395, 0.3264, 0.6152], ["O", "2i", 0.0872, 0.8086, 0.0643], ["O", "2i", 0.1311, 0.5606, 0.8319], ["O", "2i", 0.3872, 0.0597, 0.8284], ["O", "2i", 0.4023, 0.3044, 0.067], ["O", "2i", 0.4704, 0.6226, 0.315], ["O", "2i", 0.4915, 0.8241, 0.613]]}}, "values": {"formation_energy_eV_per_atom": -2.629, "energy_above_hull_meV_per_atom": 0, "cohesive_energy_eV_per_atom": 5.63, "band_gap_eV": 3.32, "gap_is_direct": false, "least_direct_gap_eV": 3.4, "density_g_per_cm3": 6.08, "volume_Å3_per_atom": 12.5, "magnetic_order": "none", "formation_energy_with_spin_orbit_eV_per_atom": -2.622, "band_gap_with_spin_orbit_eV": 3.32, "least_direct_gap_with_spin_orbit_eV": 3.4, "dimensions_of_bonding": 3, "is_polar": false, "nearest_neighbours_Å": {"Sb–O": 1.93, "Y–O": 2.19}, "neighbours": {"Y1": "7 O at 2.19 to 2.55 Å [1 more O at 3.11 Å]", "Y2": "8 O at 2.25 to 2.66 Å", "Sb1 and Sb2": "6 O at 1.93 to 2.02 Å [SbO₆ octahedron, angles 79 to 99°]", "O1": "1 Sb at 1.95 Å and 3 Y (1 at 2.25, 1 at 2.39 and 1 at 2.65 Å)", "O2 and O8": "1 Sb at 2.00 to 2.01 Å and 3 Y (2 at 2.23 to 2.28 and 1 at 2.55 Å)", "O3 and O6": "2 Sb at 1.97 to 2.02 Å (132 to 133° apart) and 1 Y at 2.48 to 2.66 Å", "O4 and O5": "2 Sb at 1.97 to 2.01 Å (139 to 140° apart) and 1 Y at 2.30 to 2.33 Å", "O7": "1 Sb at 1.93 Å and 2 Y at 2.19 and 2.35 Å"}, "shortest_distances_of_other_pairs_Å": {"Y–Sb": 3.44, "Sb–Sb": 3.65, "Y–Y": 3.75}, "lowest_mixture_of_other_formulas": [{"formula": "YSb3O9", "space_group": "P2_1/m", "share_of_atoms": 0.542, "formation_energy_eV_per_atom": -1.992, "structure_is_by_analogy": true}, {"formula": "Y3SbO7", "space_group": "Cmcm", "share_of_atoms": 0.458, "formation_energy_eV_per_atom": -3.247, "structure_is_from": "the Materials Project"}], "energy_above_that_mixture_meV_per_atom": -62}, "notes_on_the_results": {"notes": ["Through its 7 O, Y1 shares edges with 4 Y and 3 Sb, and corners with 1 Y and 3 Sb. Through its 8 O, Y2 shares edges with 5 Y and 4 Sb, and corners with 1 Y and 2 Sb. Through its 6 O, Sb1 shares edges with 3 Y, and corners with 3 Y and 4 Sb (Sb–O–Sb 132 to 140°). Through its 6 O, Sb2 shares edges with 4 Y, and corners with 2 Y and 4 Sb (Sb–O–Sb 132 to 140°).", "Another structure of this formula, one built by analogy with a form of DySbO₄, in space group P2_1/c, is level with the crystal, and has nearly the same volume.", "No moments survive from a start with parallel spins.", "The band gap is indirect, from a point near k = (0, 0.5, 0.25) to Γ. The least direct gap lies at Γ. Here k is in the reciprocal axes of the conventional cell."]}, "run_times": {"relaxation_and_ground_state": ["The learned potential PET-MAD, first guess at the structure, which DFT may not use (24 atoms): 15 s on 4 vCPUs (AMD EPYC).", "r²SCAN single point, 3 runs (24 atoms): from 14 s (24 k-points) to 38 s (128 k-points) on 4 vCPUs, summing to 69 s.", "r²SCAN relaxation (24 atoms, 36 k-points, 5 steps): 24 s on 4 vCPUs (Intel Xeon 6975P-C).", "r²SCAN single point with band energies, 2 runs (24 atoms, 36 k-points): 64 s (bands at 22 k-points) and 98 s (bands at 128 k-points) on 4 vCPUs.", "r²SCAN+SOC single point with band energies (24 atoms, 24 k-points, bands at 14 k-points): 94 s on 4 vCPUs (Intel Xeon Platinum 8488C).", "Together these used 24 vCPU-minutes."]}}